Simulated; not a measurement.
{"formula": "Ba2LaNb5O15", "space_group": "P4/mbm", "property": "band gap", "method": {"name": "HSE06, without phonons or spin–orbit coupling", "program": "dft", "known_error": "In our tests HSE06 closed several narrow gaps, of up to 0.3 eV, and an optical one of 0.75 eV. A zero can also be false where the real crystal has a lower symmetry."}, "notes": ["The calculation keeps the crystal's symmetry, so it could miss a gap that needs orbitals or charges to order, or atoms to pair."], "values": {"band_gap_eV": 0.0}, "structure": {"cell": {"a": 12.585, "c": 3.987}, "sites": [["Ba", "4g", 0.1666, 0.6666, 0], ["La", "2a", 0, 0, 0], ["Nb", "2c", 0, 0.5, 0.5], ["Nb", "8j", 0.0783, 0.2123, 0.5], ["O", "2d", 0, 0.5, 0], ["O", "4h", 0.2764, 0.7764, 0.5], ["O", "8i", 0.0781, 0.2014, 0], ["O", "8j", 0.0073, 0.6587, 0.5], ["O", "8j", 0.0627, 0.8677, 0.5]], "relaxed_in": "r²SCAN", "starting_structure": "a calculated one from the Materials Project"}, "ground_state": {"method": "r²SCAN", "program": "dft", "energy_above_hull_meV_per_atom": 5, "band_gap_eV": 0.0, "magnetic_order": "none"}, "notes_on_the_results": {"notes": ["The remaining notes are on the crystal's structure and ground state.", "The ground state's Fermi level lies about 0.7 eV above a gap of about 2.6 eV, with 4 electrons between them for every 46 atoms."]}, "run_times": {"this_property": ["HSE06 single point with band energies (46 atoms, 32 k-points, bands at 6 k-points): 74 s on 32 vCPUs (AMD EPYC).", "HSE06 single point (46 atoms, 32 k-points): 30 s on 32 vCPUs (AMD EPYC).", "Together these used 55 vCPU-minutes."]}}